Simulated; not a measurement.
{"formula": "Th3Si2", "space_group": "P4/mbm", "property": "relaxed structure and ground state", "method": {"name": "vdW-DF3-opt2", "program": "VASP 6.6.1", "in_general": "The crystal is relaxed with density functional theory in VASP, a plane-wave PAW code, using vdW-DF3-opt2, a nonlocal van der Waals functional, with spin. DFT starts from a learned potential's guess (PET-MAD or PET-OMat) where that lies near the starting structure, and from the starting structure too where the guess goes far. A few collinear magnetic orders are tried wherever a moment survives, and the relaxation keeps the starting symmetry unless such an order lowers it. All this is at 0 K, for perfectly ordered crystals, without zero-point energy, spin–orbit coupling or a Hubbard U. VASP gives the energies, forces and stresses, and our own optimiser moves the atoms and the cell, with the stress corrected for the finite cutoff."}, "notes": ["Thorium has no stable isotope, so this crystal is radioactive."], "values": {"volume_Å3_per_atom": 25.24, "density_g_per_cm3": 9.9, "formation_energy_eV_per_atom": -0.666, "band_gap_eV": 0.0, "magnetic_order": "none"}, "structure": {"cell": {"a": 7.816, "c": 4.133}, "sites": [["Th", "2a", 0, 0, 0], ["Th", "4h", 0.1808, 0.6808, 0.5], ["Si", "4g", 0.3867, 0.8867, 0]], "relaxed_in": "vdW-DF3-opt2", "starting_structure": "a calculated one from the Materials Project", "before_relaxation": {"space_group": "P4/mbm", "cell": {"a": 7.867, "c": 4.156}, "sites": [["Th", "2a", 0, 0, 0], ["Th", "4h", 0.1811, 0.6811, 0.5], ["Si", "4g", 0.3875, 0.8875, 0]]}}, "notes_on_the_results": {"notes": ["Relaxed Th₃Si₂: space group P4/mbm, 10 atoms in the primitive cell, 25.24 Å³ per atom, 9.90 g/cm³", "Neighbours: Th1 has 4 Si at 3.15 Å and 8 Th at 3.53 Å. Th2 has 6 Si (2 at 3.07 and 4 at 3.14 Å) and 11 Th (4 at 3.53 and 7 at 4.00 to 4.13 Å). Si has 1 Si at 2.51 Å and 8 Th (2 at 3.07, 4 at 3.14 and 2 at 3.15 Å).", "Formation energy: −0.666 eV per atom, from fcc Th (space group Fm-3m) and Si (space group Fd-3m).", "Magnetism: no moments. No lower state came from starting with parallel spins.", "Band gap (vdW-DF3-opt2): none, so it is a metal. The density of states at the Fermi level, averaged over about 0.1 eV, is 0.85 per eV per atom."]}, "run_times": {"this_calculation": ["The learned potential PET-MAD, first guess at the structure, which DFT may not use (10 atoms): 13 s on 4 vCPUs (AMD EPYC).", "VASP, vdW-DF3-opt2 single point, 4 runs (10 atoms): from 66 s (90 k-points, light settings) to 2.4 min (180 k-points) on 16 vCPUs, summing to 6.8 min.", "The learned potential PET-OMat, finite-difference Hessian to precondition DFT's relaxation (10 atoms): 9 s on 4 vCPUs (Intel Xeon).", "VASP, vdW-DF3-opt2 relaxation (10 atoms, 80 k-points, 4 steps): 4.2 min on 16 vCPUs (AMD EPYC).", "VASP, vdW-DF3-opt2 single point with band energies (10 atoms, 180 k-points, bands at 72 k-points): 4.4 min on 16 vCPUs (AMD EPYC).", "Together these used 4.1 vCPU-hours."]}}